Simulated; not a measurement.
{"series": "The Au–Lu system: Hall coefficients", "what_changes": "the structure, and the share of Lu where the formulas differ", "about": "These values are gathered from the members' own records, and the series may have further members that aren't given here. A pair of members is compared in the methods that have both. The methods disagree on it if two put it in opposite orders, each by more than any stated margin, and it's otherwise too close to tell if one is within that margin. Signs are counted likewise. A percentage is null where the mean size is within the margin. Agreement between methods doesn't show that they're right.", "quantities": [{"quantity": "the mean weak-field Hall coefficient at 295 K, for equal mean free paths, in 1e-10 m³/C", "methods_and_checks": ["Plane-wave PAW DFT, on perfect crystals at zero pressure, some of which may really be disordered, or stable only at another pressure or temperature. The main method is r²SCAN. Every method takes the main one's 0 K lattice. The transport is semiclassical, and the scattering isn't calculated: all states are assumed to have equal paths. The mean is a third of the Hall tensor's trace, and is negative for electrons. Our Hall coefficients missed their lab check, which was fixed beforehand for equal paths. In 15 nonmagnetic compounds at room temperature, two of them silicides and none an aluminide, the main method's differed from the measured ones by a median 59%, with one sign wrong, and 5 of 14 elements' signs were wrong too. For equal times the compounds' differed by 57%, with no sign wrong. With the phonons' own scattering they differed by 39%, with no sign wrong, in the 14 that gave a value. Most of the measurements are of films or were read off figures, and three doubtful ones were left out. Other studies of three of our worst misses, which we looked for only afterwards, differ from those used by up to tenfold and lie nearer to ours, so these figures may overstate our errors up to twofold."], "members": [{"member": "LuAu4 (I4/m)", "r²SCAN": 2.29, "PBEsol": 2.32, "LAK": 2.27, "HSE06": 2.22, "r²SCAN with spin–orbit coupling": 2.44}, {"member": "LuAu3 (Pmmn)", "note": "The mean Hall coefficient's sign depends on the scattering: r²SCAN's for equal paths is the opposite of that for equal times, and so may be wrong. In r²SCAN its bands' parts of the mean Hall coefficient for equal paths nearly cancel, so unequal scattering could change even its sign.", "r²SCAN": 0.701, "PBEsol": 0.59, "LAK": 0.9, "HSE06": 0.632, "r²SCAN with spin–orbit coupling": 0.442}, {"member": "LuAu2 (I4/mmm)", "r²SCAN": -0.188, "PBEsol": -0.477, "LAK": -0.126, "HSE06": -0.118, "r²SCAN with spin–orbit coupling": -0.092}, {"member": "LuAu (Pm-3m)", "note": "In HSE06 the program warned of a possible lower state, with a gap or unpaired spins, though true metals can get that warning too. None was searched for.", "r²SCAN": 0.714, "PBEsol": 0.682, "LAK": 0.725, "HSE06": 0.71, "r²SCAN with spin–orbit coupling": 0.642}, {"member": "Lu2Au (Pnma)", "note": "In HSE06 the program warned of a possible lower state, with a gap or unpaired spins, though true metals can get that warning too. None was searched for. The mean Hall coefficient's sign depends on the scattering: r²SCAN's for equal paths is the opposite of that for equal times, and so may be wrong. In r²SCAN its bands' parts of the mean Hall coefficient for equal paths nearly cancel, so unequal scattering could change even its sign.", "r²SCAN": 0.543, "PBEsol": 2.4, "LAK": -1.2, "HSE06": -2.47, "r²SCAN with spin–orbit coupling": -1.92}], "agreement": {"margin": 0.05, "all methods": {"on_each_member's_sign": {"agree": 4, "disagree": 1}, "on_each_pair's_order": {"agree": 5, "disagree": 5}}, "PBEsol against r²SCAN": {"on_each_member's_sign": {"agree": 5, "disagree": 0}, "on_each_pair's_order": {"agree": 6, "disagree": 3, "too_close_to_tell": 1}, "mean_difference": 0.291, "mean_absolute_difference_as_percent_of_the_mean_size": 52.3, "mean_absolute_difference_in_changes_between_members_as_percent_of_their_mean_size": 86.5}, "LAK against r²SCAN": {"on_each_member's_sign": {"agree": 4, "disagree": 1}, "on_each_pair's_order": {"agree": 8, "disagree": 1, "too_close_to_tell": 1}, "mean_difference": -0.298, "mean_absolute_difference_as_percent_of_the_mean_size": 45.9, "mean_absolute_difference_in_changes_between_members_as_percent_of_their_mean_size": 77.4}, "HSE06 against r²SCAN": {"on_each_member's_sign": {"agree": 4, "disagree": 1}, "on_each_pair's_order": {"agree": 8, "disagree": 1, "too_close_to_tell": 1}, "mean_difference": -0.617, "mean_absolute_difference_as_percent_of_the_mean_size": 72.7, "mean_absolute_difference_in_changes_between_members_as_percent_of_their_mean_size": 121.6}, "r²SCAN with spin–orbit coupling against r²SCAN": {"on_each_member's_sign": {"agree": 4, "disagree": 1}, "on_each_pair's_order": {"agree": 8, "disagree": 1, "too_close_to_tell": 1}, "mean_difference": -0.51, "mean_absolute_difference_as_percent_of_the_mean_size": 68.5, "mean_absolute_difference_in_changes_between_members_as_percent_of_their_mean_size": 108.9}}}, {"quantity": "the mean weak-field Hall coefficient at 295 K, for equal relaxation times, in 1e-10 m³/C", "methods_and_checks": ["Plane-wave PAW DFT, on perfect crystals at zero pressure, some of which may really be disordered, or stable only at another pressure or temperature. The main method is r²SCAN. Every method takes the main one's 0 K lattice. The transport is semiclassical, and the scattering isn't calculated: all states are assumed to have equal times. The mean is a third of the Hall tensor's trace, and is negative for electrons. Our Hall coefficients missed their lab check, which was fixed beforehand for equal paths. In 15 nonmagnetic compounds at room temperature, two of them silicides and none an aluminide, the main method's differed from the measured ones by a median 59%, with one sign wrong, and 5 of 14 elements' signs were wrong too. For equal times the compounds' differed by 57%, with no sign wrong. With the phonons' own scattering they differed by 39%, with no sign wrong, in the 14 that gave a value. Most of the measurements are of films or were read off figures, and three doubtful ones were left out. Other studies of three of our worst misses, which we looked for only afterwards, differ from those used by up to tenfold and lie nearer to ours, so these figures may overstate our errors up to twofold."], "members": [{"member": "LuAu4 (I4/m)", "r²SCAN": 1.07, "PBEsol": 0.742, "LAK": 1.12, "HSE06": 0.925, "r²SCAN with spin–orbit coupling": 0.675}, {"member": "LuAu3 (Pmmn)", "note": "The mean Hall coefficient's sign depends on the scattering: r²SCAN's for equal paths is the opposite of that for equal times, and so may be wrong. In r²SCAN its bands' parts of the mean Hall coefficient for equal paths nearly cancel, so unequal scattering could change even its sign.", "r²SCAN": -1.74, "PBEsol": -1.93, "LAK": -1.66, "HSE06": -1.7, "r²SCAN with spin–orbit coupling": -2.17}, {"member": "LuAu2 (I4/mmm)", "r²SCAN": -2.1, "PBEsol": -2.07, "LAK": -2.04, "HSE06": -2.15, "r²SCAN with spin–orbit coupling": -1.77}, {"member": "LuAu (Pm-3m)", "note": "In HSE06 the program warned of a possible lower state, with a gap or unpaired spins, though true metals can get that warning too. None was searched for.", "r²SCAN": 0.797, "PBEsol": 1.0, "LAK": 0.746, "HSE06": 0.736, "r²SCAN with spin–orbit coupling": 0.727}, {"member": "Lu2Au (Pnma)", "note": "In HSE06 the program warned of a possible lower state, with a gap or unpaired spins, though true metals can get that warning too. None was searched for. The mean Hall coefficient's sign depends on the scattering: r²SCAN's for equal paths is the opposite of that for equal times, and so may be wrong. In r²SCAN its bands' parts of the mean Hall coefficient for equal paths nearly cancel, so unequal scattering could change even its sign.", "r²SCAN": -0.336, "PBEsol": 1.89, "LAK": -1.82, "HSE06": -2.65, "r²SCAN with spin–orbit coupling": 0.49}], "agreement": {"margin": 0.05, "all methods": {"on_each_member's_sign": {"agree": 4, "disagree": 1}, "on_each_pair's_order": {"agree": 4, "disagree": 6}}, "PBEsol against r²SCAN": {"on_each_member's_sign": {"agree": 4, "disagree": 1}, "on_each_pair's_order": {"agree": 7, "disagree": 3}, "mean_difference": 0.388, "mean_absolute_difference_as_percent_of_the_mean_size": 49.3, "mean_absolute_difference_in_changes_between_members_as_percent_of_their_mean_size": 62.0}, "LAK against r²SCAN": {"on_each_member's_sign": {"agree": 5, "disagree": 0}, "on_each_pair's_order": {"agree": 9, "disagree": 1}, "mean_difference": -0.269, "mean_absolute_difference_as_percent_of_the_mean_size": 28.5, "mean_absolute_difference_in_changes_between_members_as_percent_of_their_mean_size": 36.5}, "HSE06 against r²SCAN": {"on_each_member's_sign": {"agree": 5, "disagree": 0}, "on_each_pair's_order": {"agree": 8, "disagree": 2}, "mean_difference": -0.506, "mean_absolute_difference_as_percent_of_the_mean_size": 43.2, "mean_absolute_difference_in_changes_between_members_as_percent_of_their_mean_size": 54.1}, "r²SCAN with spin–orbit coupling against r²SCAN": {"on_each_member's_sign": {"agree": 4, "disagree": 1}, "on_each_pair's_order": {"agree": 8, "disagree": 2}, "mean_difference": 0.0522, "mean_absolute_difference_as_percent_of_the_mean_size": 33.9, "mean_absolute_difference_in_changes_between_members_as_percent_of_their_mean_size": 36.5}}}, {"quantity": "the transverse magnetoresistance at 295 K, in 10 T and for a path of 10 nm, in %", "methods_and_checks": ["Plane-wave PAW DFT, on perfect crystals at zero pressure, some of which may really be disordered, or stable only at another pressure or temperature. The main method is r²SCAN. Every method takes the main one's 0 K lattice. The transport is semiclassical, and the scattering isn't calculated: all states are assumed to have equal paths. It's a mean over three axes at right angles, and has no lab check."], "members": [{"member": "LuAu4 (I4/m)", "r²SCAN": 1.2, "PBEsol": 1.1, "LAK": 1.1, "HSE06": 1.1, "r²SCAN with spin–orbit coupling": 1.0}, {"member": "LuAu3 (Pmmn)", "r²SCAN": 2.8, "PBEsol": 2.9, "LAK": 2.6, "HSE06": 2.9, "r²SCAN with spin–orbit coupling": 2.9}, {"member": "LuAu2 (I4/mmm)", "r²SCAN": 0.53, "PBEsol": 0.59, "LAK": 0.48, "HSE06": 0.51, "r²SCAN with spin–orbit coupling": 0.49}, {"member": "LuAu (Pm-3m)", "note": "In HSE06 the program warned of a possible lower state, with a gap or unpaired spins, though true metals can get that warning too. None was searched for.", "r²SCAN": 0.84, "PBEsol": 0.85, "LAK": 0.88, "HSE06": 0.88, "r²SCAN with spin–orbit coupling": 0.62}, {"member": "Lu2Au (Pnma)", "note": "In HSE06 the program warned of a possible lower state, with a gap or unpaired spins, though true metals can get that warning too. None was searched for.", "r²SCAN": 3.4, "PBEsol": 3.4, "LAK": 3.3, "HSE06": 3.3, "r²SCAN with spin–orbit coupling": 2.9}], "agreement": {"margin": 0.01, "all methods": {"on_each_member's_sign": {"agree": 5, "disagree": 0}, "on_each_pair's_order": {"agree": 9, "disagree": 0, "too_close_to_tell": 1}}, "PBEsol against r²SCAN": {"on_each_member's_sign": {"agree": 5, "disagree": 0}, "on_each_pair's_order": {"agree": 10, "disagree": 0}, "mean_difference": 0.014, "mean_absolute_difference_as_percent_of_the_mean_size": 3.1, "mean_absolute_difference_in_changes_between_members_as_percent_of_their_mean_size": 6.0}, "LAK against r²SCAN": {"on_each_member's_sign": {"agree": 5, "disagree": 0}, "on_each_pair's_order": {"agree": 10, "disagree": 0}, "mean_difference": -0.082, "mean_absolute_difference_as_percent_of_the_mean_size": 5.6, "mean_absolute_difference_in_changes_between_members_as_percent_of_their_mean_size": 6.9}, "HSE06 against r²SCAN": {"on_each_member's_sign": {"agree": 5, "disagree": 0}, "on_each_pair's_order": {"agree": 10, "disagree": 0}, "mean_difference": -0.016, "mean_absolute_difference_as_percent_of_the_mean_size": 4.1, "mean_absolute_difference_in_changes_between_members_as_percent_of_their_mean_size": 7.0}, "r²SCAN with spin–orbit coupling against r²SCAN": {"on_each_member's_sign": {"agree": 5, "disagree": 0}, "on_each_pair's_order": {"agree": 9, "disagree": 0, "too_close_to_tell": 1}, "mean_difference": -0.172, "mean_absolute_difference_as_percent_of_the_mean_size": 12.1, "mean_absolute_difference_in_changes_between_members_as_percent_of_their_mean_size": 17.9}}}, {"quantity": "the mean weak-field Hall coefficient at 295 K, for the phonons' own scattering, in 1e-10 m³/C", "methods_and_checks": ["Plane-wave PAW DFT, on perfect crystals at zero pressure, some of which may really be disordered, or stable only at another pressure or temperature. The main method is r²SCAN. The linearised Boltzmann equation was solved at 295 K, at each functional's own 0 K lattice and without spin–orbit coupling, with harmonic phonons and their couplings from density-functional perturbation theory. It leaves out thermal expansion, anharmonicity, defects and all other scattering. The mean is a third of the Hall tensor's trace, and is negative for electrons. Our Hall coefficients missed their lab check, which was fixed beforehand for equal paths. In 15 nonmagnetic compounds at room temperature, two of them silicides and none an aluminide, the main method's differed from the measured ones by a median 59%, with one sign wrong, and 5 of 14 elements' signs were wrong too. For equal times the compounds' differed by 57%, with no sign wrong. With the phonons' own scattering they differed by 39%, with no sign wrong, in the 14 that gave a value. Most of the measurements are of films or were read off figures, and three doubtful ones were left out. Other studies of three of our worst misses, which we looked for only afterwards, differ from those used by up to tenfold and lie nearer to ours, so these figures may overstate our errors up to twofold."], "members": [{"member": "LuAu2 (I4/mmm)", "r²SCAN": -0.491, "PBEsol": -0.558, "RPBE": -0.906}, {"member": "LuAu (Pm-3m)", "note": "In HSE06 the program warned of a possible lower state, with a gap or unpaired spins, though true metals can get that warning too. None was searched for.", "r²SCAN": 0.876, "PBEsol": 0.868, "RPBE": 1.06}], "agreement": {"margin": 0.05, "all methods": {"on_each_member's_sign": {"agree": 2, "disagree": 0}, "on_each_pair's_order": {"agree": 1, "disagree": 0}}, "PBEsol against r²SCAN": {"on_each_member's_sign": {"agree": 2, "disagree": 0}, "on_each_pair's_order": {"agree": 1, "disagree": 0}, "mean_difference": -0.0375, "mean_absolute_difference_as_percent_of_the_mean_size": 5.5, "mean_absolute_difference_in_changes_between_members_as_percent_of_their_mean_size": 4.3}, "RPBE against r²SCAN": {"on_each_member's_sign": {"agree": 2, "disagree": 0}, "on_each_pair's_order": {"agree": 1, "disagree": 0}, "mean_difference": -0.115, "mean_absolute_difference_as_percent_of_the_mean_size": 43.8, "mean_absolute_difference_in_changes_between_members_as_percent_of_their_mean_size": 43.8}}}]}